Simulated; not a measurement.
{"formula": "Sn5Se6", "space_group": "C2/m", "property": "Bader charges", "method": {"name": "r²SCAN+rVV10, with Bader's analysis of the density", "program": "our DFT code", "known_error": "In our tests on over 100 crystals, our DFT code's and VASP's mean charges of an element differed by 0.01 e in the median, and by about 0.3 e at most, in perchlorates, where our DFT code's match a calculation with all the electrons."}, "notes": ["A Bader charge is not an oxidation state: in a salt it's usually smaller, and in an alloy it also counts how the atoms share the space.", "Our own script averages the atoms' charges, and gives any maximum of the density on a bond between two like atoms of a non-metal or metalloid to those atoms.", "Electrons between the atoms, as in an electride, count as an atom's unless the density has a maximum there.", "The values leave out spin–orbit coupling."], "values": {"mean_charges_e": {"Sn": 0.99, "Se": -0.83}, "mean_basin_volumes_Å3": {"Sn": 21.8, "Se": 31.4}}, "structure": {"cell": {"a": 7.129, "b": 12.369, "c": 7.149, "beta": 109.3}, "sites": [["Sn", "2a", 0, 0, 0], ["Sn", "4g", 0, 0.3315, 0], ["Sn", "4h", 0, 0.1633, 0.5], ["Se", "4i", 0.2437, 0, 0.7411], ["Se", "8j", 0.2459, 0.1696, 0.2474]], "relaxed_in": "r²SCAN+rVV10", "starting_structure": "a calculated one from the Alexandria database"}, "ground_state": {"method": "r²SCAN+rVV10", "program": "our DFT code", "energy_above_hull_meV_per_atom": 46, "magnetic_order": "none"}, "run_times": {"this_property": ["Our DFT code, r²SCAN+rVV10 single point with Bader charges (11 atoms, 288 k-points): 13 s on 16 vCPUs (AMD EPYC)."]}}